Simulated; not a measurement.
{"formula": "TiS2", "space_group": "P-3m1", "property": "relaxed structure and ground state", "method": {"name": "OFR2", "program": "VASP 6.6.1", "in_general": "The crystal is relaxed with density functional theory in VASP, a plane-wave PAW code, using OFR2, a meta-GGA functional that takes the density's Laplacian in place of the orbitals' kinetic energy, with spin. DFT starts from a learned potential's guess (PET-MAD or PET-OMat) where that lies near the starting structure, and from the starting structure too where the guess goes far. A few collinear magnetic orders are tried wherever a moment survives, and the relaxation keeps the starting symmetry unless such an order lowers it. All this is at 0 K, for perfectly ordered crystals, without zero-point energy, spin–orbit coupling, a Hubbard U or long-range dispersion forces. VASP gives the energies, forces and stresses, and our own optimiser moves the atoms and the cell, with the stress corrected for the finite cutoff. In our tests 14 of 17 magnets with up to four atoms gave a result, for 4 to 38 core-hours each, and most larger ones hadn't after three hours on 16 CPUs. Its stress missed its energy's slope by enough to move the volumes of elemental H, Mn and Fe by 4 to 5%, and its forces on Zr were noisy by up to 0.08 eV/Å. Two elements that it doesn't take here converged in it to energies that seem too low by over 0.1 eV per atom, and a compound could do the same.", "caveats": ["In our tests this functional took one or more elements, which it isn't run on, to energies that seem too low by over 0.1 eV per atom. A compound could do the same."]}, "values": {"volume_Å3_per_atom": 19.34, "density_g_per_cm3": 3.21, "formation_energy_eV_per_atom": -1.437, "band_gap_eV": 0.0, "magnetic_order": "none"}, "structure": {"cell": {"a": 3.392, "c": 5.824}, "sites": [["Ti", "1a", 0, 0, 0], ["S", "2d", "1/3", "2/3", 0.2422]], "relaxed_in": "OFR2", "starting_structure": "a measured one from the Crystallography Open Database", "before_relaxation": {"space_group": "P-3m1", "cell": {"a": 3.412, "c": 5.695}, "sites": [["Ti", "1a", 0, 0, 0], ["S", "2d", "1/3", "2/3", 0.25]]}}, "measured": ["Measured at an unlisted temperature: a = 3.412 Å and c = 5.695 Å (Ehrlich, Zeitschrift für anorganische und allgemeine Chemie 260, 1, 1949; COD 1537865). The relaxed volume is 1.1% larger. In the measured cell, the relaxed fractional coordinates put every atom within 0.05 Å of its measured place."], "notes_on_the_results": {"notes": ["Relaxed TiS₂: space group P-3m1, 3 atoms in the primitive cell, 19.34 Å³ per atom, 3.21 g/cm³", "Neighbours: Ti has 6 S at 2.41 Å [TiS₆ octahedron]. S has 3 Ti at 2.41 Å. The shortest Ti–Ti distance is 3.39 Å.", "The strongest bonds, judged by their lengths, form layers, and the shortest contact between those is S–S at 3.58 Å.", "Formation energy: −1.437 eV per atom, from hcp Ti (space group P6_3/mmc) and orthorhombic S₈ (space group Fddd).", "Magnetism: no moments. No lower state came from starting with parallel spins.", "Band gap (OFR2): none, or under 0.05 eV, as the valence and conduction bands touch or nearly do. They are at most 0.02 eV apart, and the search goes no further. The density of states at the Fermi level, averaged over about 0.1 eV, is 0.03 per eV per atom."]}, "run_times": {"this_calculation": ["VASP, OFR2 single point, 3 runs (3 atoms, light settings): from 37 s (81 k-points, spin-polarised) to 46 s (450 k-points, spin-polarised) on 4 vCPUs (AMD EPYC), summing to 2.0 min.", "The learned potential PET-OMat, finite-difference Hessian to precondition DFT's relaxation, 3 runs (3 atoms): 8 to 11 s each on 4 vCPUs (AMD EPYC), summing to 29 s.", "VASP, OFR2 relaxation, 2 runs (3 atoms): 1.9 min (375 k-points, 3 steps) and 2.6 min (196 k-points, 5 steps) on 4 vCPUs (AMD EPYC).", "VASP, OFR2 relaxation (3 atoms, 2,187 k-points, 3 steps): 2.6 min on 16 vCPUs (AMD EPYC).", "VASP, OFR2 single point with band energies (3 atoms, 972 k-points, bands at 1,020 k-points): 2.8 min on 16 vCPUs (AMD EPYC).", "Together these used 1.9 vCPU-hours."]}}